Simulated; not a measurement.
{"material": "amorphous SiO₂/largely crystalline HfO₂ with an oxide layer of 75% Al and 25% W", "family": "dipole layers between amorphous silica and largely crystalline hafnia", "design": {"dopant": "W", "codopant": "Al", "share": 75}, "added_cations_1e14_per_cm2": {"Al": 5.44, "W": 1.81}, "method": "Learned potentials made this structure. NEP89 quenched the two films, and PET-MAD relaxed them, and then, with every mass set to 25 u, melted the middle of the stack at 5000 K, held it at 3200 K for 4.5 ps, cooled it to 1400 K in 9 ps and then to 100 K, and relaxed it. r²SCAN at 500 eV (PAW, Γ point, dipole correction) then relaxed it for up to 12 steps, towards 0.12 eV/Å. Atoms tagged 0 stayed where the potentials put them, and those tagged 2 moved as one body. The undoped stacks' and crystalline oxides' values were calculated beforehand in the DFT code, with the same PAW files. A threshold shift is the vacuum step of a blank, which is the same stack with a layer of HfO₂, less this stack's.", "check_against_measurements": "This method missed its check: for six elements, differences between mean shifts were 0.32 V off, where 0.25 was allowed and predicting no change gives 0.44. That supports a large change's direction, and not its size. The other quantities are unchecked. Measured with Al alone, in other stacks: +40 mV for each 10¹⁴/cm² (Suarez-Segovia et al., IEEE Electron Device Letters), and +0.12 V for 0.56 nm of its oxide (Zheng et al., IEEE Transactions on Electron Devices, 2022). No measured shift was compared for W.", "limits": "There is no silicon channel, gate metal or fixed charge, and the layer was put at the interface by hand. The potentials have no explicit long-range electrostatics. PET-MAD's energies favour large dipoles more than r²SCAN's do, so it probably exaggerates differences between layers. The slab's free faces can set its gap. The melt's height is fixed by an assumed volume for each oxide, which the added thickness mostly repeats.", "note": "This is one small glass. Its step scatters from glass to glass by 0.6 to 1.2 V, depending on the layer, so only the mean of many is a prediction. A state's shares are as the DFT code divides it among the atoms, and another division would give other shares.", "zero_of_the_shifts": "The blank only adds HfO₂ to HfO₂, which should shift nothing, yet its vacuum step lies 0.26 ± 0.05 V from that of the stack with no layer, for an unknown cause. So the zero of these shifts is unsure by about that much, and those from the blank were mostly more negative than the measured ones.", "threshold_shift_of_all_cells_V": {"mean": 0.065, "standard_error": 0.077, "cells": 125, "mean_from_the_stack_with_no_layer": 0.329}, "r2SCAN": {"vacuum_step_hafnia_less_silica_eV": -0.624, "slab_gap_eV": 2.957, "highest_filled_state_shares": {"O": 0.94, "Si": 0.0, "Hf": 0.05, "Al": 0.01, "W": 0.0}, "lowest_empty_state_shares": {"O": 0.39, "Si": 0.0, "Hf": 0.11, "Al": 0.01, "W": 0.5}, "threshold_shift_V": -0.765, "largest_force_left_eV_per_angstrom": 0.109, "dopants": {"Al": {"effective_coordination_number": 3.91, "oxygen_bond_angstrom": 1.755, "share_of_its_oxygens_on_Si": 0.47, "share_of_its_oxygens_on_Hf": 0.42}, "W": {"effective_coordination_number": 4.62, "oxygen_bond_angstrom": 1.847, "share_of_its_oxygens_on_Si": 0.0, "share_of_its_oxygens_on_Hf": 0.8}}, "Si_O_Si_bridges": 42, "oxygens_on_one_Si": 11, "O_O_bonds": 0}, "structure_from_the_learned_potentials": {"cell_angstrom": [10.5, 10.5, 29.0], "elements": "O O O Si O O Si Si O O O O O O Si O O Si Si O O O Si O O Si Si Si Si O O O Si Si O O O O O O O O O Si O Si O O O O O O Si Si Si O Si O Si O Si O O Si O Si Si O O O O O O O Hf O O O Hf O O O Hf O O O O Hf Hf Hf O Hf Hf Hf O Hf Hf O Hf O Hf Hf O O O Hf Hf O O O O O Hf O O O Hf O O O Hf Hf O Hf O Hf Hf O O O O O O O O O Hf O O O O O O O O O O O O O Al O O O O Al Al O Al W O O W O Al O Al", "tags": "00101011101100111000011000001111010101111000110011001100011111110000110021212221121112122211212111211121221221111212221222212111111222112222121211111111111111111111111", "positions_angstrom": [[1.993, 1.491, 8.865], [4.124, 2.274, 7.468], [10.347, 10.49, 11.508], [9.264, 4.665, 5.944], [8.43, 9.008, 10.069], [5.684, 2.677, 5.437], [4.353, 10.081, 9.476], [5.0, 4.393, 9.868], [8.384, 1.104, 10.222], [8.797, 4.752, 7.498], [7.087, 7.911, 12.154], [1.226, 5.804, 9.641], [2.145, 7.383, 7.928], [10.11, 0.345, 8.62], [8.844, 4.986, 11.042], [9.684, 8.04, 12.135], [3.946, 3.146, 9.632], [0.971, 0.713, 7.858], [4.201, 2.12, 5.862], [4.209, 0.537, 5.5], [8.827, 8.846, 5.954], [5.369, 4.45, 11.438], [8.663, 10.368, 9.221], [0.707, 1.694, 6.575], [6.186, 9.282, 5.933], [2.077, 8.446, 6.696], [9.853, 7.606, 6.263], [4.667, 9.713, 6.321], [6.286, 4.686, 12.759], [4.443, 9.224, 12.489], [10.284, 4.891, 11.723], [6.356, 4.436, 8.951], [0.854, 7.152, 8.893], [0.839, 3.659, 11.857], [7.365, 2.613, 7.567], [5.949, 6.063, 13.567], [4.688, 10.034, 7.91], [6.3, 0.537, 13.098], [2.838, 6.734, 11.646], [0.734, 8.353, 10.035], [3.704, 1.228, 12.872], [10.065, 7.369, 7.89], [2.804, 2.816, 5.289], [7.881, 3.848, 8.485], [5.091, 0.445, 10.584], [9.536, 1.408, 11.376], [1.689, 9.894, 7.3], [1.978, 3.761, 7.566], [2.248, 4.19, 11.268], [8.556, 6.448, 10.377], [3.549, 8.567, 6.02], [7.71, 10.076, 7.957], [4.87, 0.27, 12.335], [2.589, 5.603, 10.56], [2.926, 2.761, 8.435], [8.186, 3.61, 5.271], [1.425, 3.113, 6.181], [3.344, 9.03, 10.02], [8.369, 7.844, 11.192], [6.281, 3.378, 13.668], [6.822, 7.443, 13.725], [8.759, 1.931, 12.656], [7.808, 4.835, 12.237], [0.328, 8.966, 11.489], [9.304, 6.249, 5.527], [7.235, 2.443, 5.945], [7.643, 9.903, 6.346], [7.726, 0.898, 5.655], [8.679, 3.84, 9.88], [3.93, 5.601, 9.601], [0.268, 4.088, 5.61], [0.856, 7.983, 5.712], [8.274, 4.789, 23.677], [4.427, 1.157, 20.074], [1.73, 3.036, 23.301], [0.245, 8.053, 15.357], [8.272, 1.29, 23.672], [0.258, 10.037, 21.915], [9.645, 8.286, 22.202], [6.822, 1.863, 19.27], [6.101, 8.574, 14.627], [0.256, 3.038, 21.914], [8.703, 7.499, 16.356], [9.755, 8.288, 20.088], [7.107, 4.567, 19.518], [2.981, 10.044, 21.718], [3.362, 0.434, 17.784], [1.731, 10.037, 23.303], [1.731, 6.536, 23.297], [6.981, 6.536, 23.305], [8.786, 1.334, 17.779], [2.039, 3.499, 19.813], [4.397, 8.289, 22.199], [1.526, 1.57, 17.37], [3.025, 8.289, 23.669], [0.298, 10.039, 19.525], [6.891, 6.994, 19.906], [6.988, 8.854, 19.621], [6.977, 3.036, 23.302], [3.042, 2.899, 18.284], [8.683, 2.892, 19.347], [10.266, 6.472, 19.356], [0.582, 1.288, 23.729], [8.247, 3.748, 17.374], [3.025, 4.786, 23.667], [9.644, 1.287, 22.202], [7.531, 0.024, 18.656], [5.834, 8.291, 23.729], [5.507, 3.036, 21.911], [7.95, 9.244, 16.84], [9.408, 1.056, 20.11], [9.603, 4.739, 20.107], [6.367, 10.345, 15.456], [2.983, 6.538, 21.713], [8.309, 6.652, 18.526], [5.509, 6.539, 21.915], [4.392, 1.286, 22.201], [0.584, 4.79, 23.727], [3.928, 4.763, 20.118], [8.232, 10.037, 21.718], [6.98, 10.037, 23.301], [9.643, 4.787, 22.202], [8.275, 8.287, 23.675], [4.879, 1.854, 18.256], [0.584, 8.284, 23.728], [3.373, 6.545, 19.44], [3.287, 10.002, 19.562], [8.269, 7.265, 14.458], [10.487, 2.551, 16.003], [1.74, 0.881, 19.81], [0.45, 2.884, 18.702], [8.231, 6.537, 21.719], [0.259, 6.536, 21.907], [5.832, 4.787, 23.726], [0.496, 10.387, 17.64], [1.825, 8.56, 19.451], [4.396, 4.787, 22.197], [5.831, 1.286, 23.728], [2.978, 3.033, 21.714], [3.023, 1.289, 23.677], [1.569, 5.49, 19.488], [8.229, 3.041, 21.717], [5.971, 0.264, 17.481], [5.511, 10.038, 21.909], [2.769, 6.759, 17.442], [0.02, 6.744, 17.342], [5.507, 3.67, 17.297], [7.7, 1.507, 15.205], [4.706, 0.728, 15.346], [1.025, 3.236, 13.366], [8.804, 2.296, 16.356], [4.371, 8.224, 20.083], [1.896, 0.013, 14.907], [1.609, 8.908, 12.529], [0.23, 2.431, 10.982], [7.27, 1.971, 13.517], [1.485, 8.978, 14.368], [2.518, 2.427, 15.634], [1.178, 3.374, 15.028], [1.566, 6.763, 16.105], [7.152, 6.031, 16.401], [5.501, 6.293, 18.574], [6.704, 4.904, 17.746], [1.357, 5.112, 15.49], [3.198, 1.133, 14.579], [2.575, 7.619, 14.878], [3.182, 8.392, 11.699]]}, "structure_after_r2SCAN": {"cell_angstrom": [10.5, 10.5, 29.0], "elements": "O O O Si O O Si Si O O O O O O Si O O Si Si O O O Si O O Si Si Si Si O O O Si Si O O O O O O O O O Si O Si O O O O O O Si Si Si O Si O Si O Si O O Si O Si Si O O O O O O O Hf O O O Hf O O O Hf O O O O Hf Hf Hf O Hf Hf Hf O Hf Hf O Hf O Hf Hf O O O Hf Hf O O O O O Hf O O O Hf O O O Hf Hf O Hf O Hf Hf O O O O O O O O O Hf O O O O O O O O O O O O O Al O O O O Al Al O Al W O O W O Al O Al", "tags": "00101011101100111000011000001111010101111000110011001100011111110000110021212221121112122211212111211121221221111212221222212111111222112222121211111111111111111111111", "positions_angstrom": [[1.993, 1.491, 8.865], [4.124, 2.274, 7.468], [10.412, 10.454, 11.497], [9.264, 4.665, 5.944], [8.46, 8.909, 10.027], [5.684, 2.677, 5.437], [4.379, 9.993, 9.468], [5.02, 4.332, 9.869], [8.366, 1.0, 10.242], [8.797, 4.752, 7.498], [7.104, 7.702, 12.062], [1.211, 5.77, 9.596], [2.145, 7.383, 7.928], [10.11, 0.345, 8.62], [8.916, 4.879, 11.054], [9.7, 8.043, 12.152], [3.973, 3.094, 9.621], [0.971, 0.713, 7.858], [4.201, 2.12, 5.862], [4.209, 0.537, 5.5], [8.827, 8.846, 5.954], [5.393, 4.269, 11.426], [8.679, 10.299, 9.216], [0.707, 1.694, 6.575], [6.186, 9.282, 5.933], [2.077, 8.446, 6.696], [9.853, 7.606, 6.263], [4.667, 9.713, 6.321], [6.332, 4.463, 12.733], [4.565, 8.968, 12.376], [10.332, 4.718, 11.786], [6.372, 4.448, 8.95], [0.854, 7.152, 8.893], [0.886, 3.477, 11.758], [7.365, 2.613, 7.567], [5.935, 5.834, 13.518], [4.688, 10.034, 7.91], [6.466, 0.244, 12.982], [2.774, 6.64, 11.618], [0.754, 8.321, 10.054], [3.916, 0.932, 12.938], [10.065, 7.369, 7.89], [2.804, 2.816, 5.289], [7.881, 3.848, 8.485], [5.182, 0.301, 10.563], [9.564, 1.34, 11.326], [1.689, 9.894, 7.3], [1.978, 3.761, 7.566], [2.25, 4.083, 11.146], [8.739, 6.358, 10.393], [3.549, 8.567, 6.02], [7.71, 10.076, 7.957], [5.034, 0.001, 12.275], [2.567, 5.53, 10.511], [2.926, 2.761, 8.435], [8.186, 3.61, 5.271], [1.425, 3.113, 6.181], [3.329, 8.98, 9.994], [8.434, 7.753, 11.169], [6.372, 3.125, 13.599], [6.832, 7.195, 13.62], [8.832, 1.885, 12.618], [7.828, 4.732, 12.195], [0.372, 8.932, 11.516], [9.304, 6.249, 5.527], [7.235, 2.443, 5.945], [7.643, 9.903, 6.346], [7.726, 0.898, 5.655], [8.698, 3.779, 9.86], [3.952, 5.547, 9.614], [0.268, 4.088, 5.61], [0.856, 7.983, 5.712], [8.398, 4.155, 23.381], [4.592, 0.522, 19.766], [1.854, 2.402, 23.005], [0.38, 7.702, 15.229], [8.396, 0.656, 23.377], [0.383, 9.403, 21.62], [9.769, 7.652, 21.906], [6.952, 1.291, 19.033], [6.113, 8.314, 14.541], [0.381, 2.404, 21.618], [8.849, 7.014, 16.172], [9.932, 7.666, 19.802], [7.244, 4.006, 19.233], [3.106, 9.41, 21.422], [3.472, -0.228, 17.486], [1.855, 9.403, 23.007], [1.855, 5.902, 23.001], [7.106, 5.902, 23.009], [8.857, 0.755, 17.526], [2.167, 2.858, 19.515], [4.521, 7.655, 21.904], [1.691, 0.929, 17.074], [3.149, 7.655, 23.373], [0.51, 9.397, 19.246], [6.975, 6.336, 19.65], [7.157, 8.181, 19.423], [7.102, 2.402, 23.006], [3.209, 2.231, 18.047], [8.807, 2.314, 19.087], [10.394, 5.844, 19.071], [0.706, 0.654, 23.433], [8.462, 3.213, 17.146], [3.149, 4.152, 23.372], [9.769, 0.653, 21.906], [7.74, -0.557, 18.623], [5.958, 7.657, 23.434], [5.631, 2.402, 21.616], [8.129, 8.748, 16.693], [9.522, 0.403, 19.819], [9.746, 4.121, 19.828], [6.615, 9.938, 15.503], [3.108, 5.904, 21.418], [8.444, 6.066, 18.253], [5.633, 5.905, 21.619], [4.516, 0.652, 21.906], [0.708, 4.156, 23.431], [4.074, 4.156, 19.825], [8.357, 9.403, 21.422], [7.104, 9.403, 23.006], [9.767, 4.153, 21.906], [8.399, 7.653, 23.379], [5.042, 1.22, 17.871], [0.708, 7.65, 23.432], [3.503, 5.916, 19.138], [3.506, 9.385, 19.262], [8.297, 7.001, 14.298], [10.68, 1.994, 15.735], [1.911, 0.258, 19.516], [0.58, 2.25, 18.435], [8.356, 5.903, 21.423], [0.383, 5.902, 21.612], [5.957, 4.153, 23.43], [0.574, 9.8, 17.37], [2.01, 7.947, 19.128], [4.52, 4.153, 21.902], [5.955, 0.652, 23.432], [3.102, 2.399, 21.418], [3.148, 0.655, 23.381], [1.702, 4.87, 19.158], [8.353, 2.407, 21.422], [6.09, -0.531, 17.475], [5.635, 9.404, 21.613], [2.922, 6.147, 17.128], [0.177, 6.188, 17.063], [5.701, 3.08, 16.99], [7.866, 1.068, 15.052], [5.049, 0.664, 15.566], [1.171, 2.818, 13.157], [9.024, 1.778, 16.169], [4.538, 7.566, 19.794], [2.207, -0.296, 15.027], [1.67, 8.853, 12.535], [0.208, 2.357, 10.795], [7.341, 1.7, 13.466], [1.63, 8.727, 14.385], [2.723, 2.141, 15.497], [1.342, 2.93, 14.824], [1.702, 6.309, 15.837], [7.375, 5.439, 16.096], [5.647, 5.689, 18.221], [6.869, 4.335, 17.442], [1.452, 4.713, 15.112], [3.538, 0.847, 14.642], [2.694, 7.307, 14.692], [3.189, 8.28, 11.654]]}, "run_times": ["melt and quench of 2 cells with the learned potential PET-MAD, 64 runs (167 atoms): 2,477 to 5,431 s each on 4 vCPUs (AMD EPYC, Intel Xeon).", "r²SCAN relaxation, 128 runs (167 atoms): 90 to 1,024 s each on 16 vCPUs (AMD EPYC, Intel Xeon).", "HSE06 single point, 4 runs (167 atoms): 403 to 511 s each on 16 vCPUs (AMD EPYC)."]}